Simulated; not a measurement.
{"formula": "Sr2VO(AsO4)2", "space_group": "Cc", "property": "surface energy and band edges", "of": {"face": "(1 1 -1)", "terminations": ["O, with O at 0.36 Å, O at 0.60 Å, Sr at 0.84 Å, As (out of OAs) at 1.03 Å and O at 1.33 Å beneath it as cut", "O (out of OAs), with SrO at 1.25 Å beneath it as cut"]}, "method": {"name": "r²SCAN+U (U = 1 eV on V) on a slab", "program": "dft"}, "notes": ["The cut isn't flat, but goes round some atoms.", "The cut breaks 15.9 Sr–O (2.53 to 2.77 Å) and 3.2 V–O (2.01 Å) bonds per nm², for the two new faces together.", "The slab's two sides differ, so its energy and stress are their means, and any pair of numbers is in the order of the terminations.", "With a U, the d or f electrons at a face may have several states, and no other was sought.", "The slab is bare and stoichiometric. A learned potential (PET-OMat) chose its cut.", "The remaining notes are on the crystal's structure and ground state.", "r²SCAN+U can choose the wrong magnetic order, or give one to a crystal that really has none.", "A U can give moments to a compound with one d electron that really has none, as it does the metal SrVO₃, and VO₂, whose ions really pair."], "caution": "Some of these results are doubtful; see the notes after them.", "structure": {"cell": {"a": 7.52, "b": 16.302, "c": 6.883, "beta": 120.27}, "sites": [["Sr", "4a", 0, 0.0447, 0], ["Sr", "4a", 0.0018, 0.3756, 0.4964], ["V", "4a", 0.2239, 0.2447, 0.2221], ["As", "4a", 0.0022, 0.4224, 0], ["As", "4a", 0.002, 0.1623, 0.5014], ["O", "4a", 0.1134, 0.1023, 0.7305], ["O", "4a", 0.1415, 0.3606, 0.2302], ["O", "4a", 0.172, 0.2258, 0.48], ["O", "4a", 0.1715, 0.4812, 0.9773], ["O", "4a", 0.3292, 0.0219, 0.5242], ["O", "4a", 0.3383, 0.2702, 0.0203], ["O", "4a", 0.37, 0.1386, 0.2675], ["O", "4a", 0.3865, 0.3983, 0.774], ["O", "4a", 0.5036, 0.2871, 0.5095]], "relaxed_in": "r²SCAN+U (U = 1 eV on V)", "starting_structure": "a calculated one from the Materials Project", "slab": {"atoms": 84, "thickness_A": 17.4, "surface_cell": {"a": 7.19, "b": 8.98, "gamma": 103.6}}}, "values": {"mean_surface_energy_J_per_m2": null, "ionisation_energy_eV": null, "electron_affinity_eV": null}, "ground_state": {"method": "r²SCAN+U", "program": "dft", "energy_above_hull_meV_per_atom": 0, "magnetic_order": "ferromagnetic", "kind_of_order_is_decided_in_this_method": false}, "notes_on_the_results": {"notes": ["Those differ slightly, which adds to the error of any difference between the runs, and can by itself fail a check.", "As cut, the slab has an electric field inside, from a polar cut or from charge that passes between its sides, and it wasn't relaxed. Another termination of this face needn't have one. Such a field tilts a slab's levels, and makes its energy depend on its thickness. So its figures are unreliable, and none is given as a value.", "The remaining notes are on the crystal's structure and ground state.", "The magnetic order is undecided, since the lowest states are too close to rank with confidence.", "The gap depends on the order: in r²SCAN+U and on the same k-points, another state, with opposed spins and no net moment, has a gap that is 0.09 eV wider."], "on_the_method": {"known_error": "None applies, since it gives no value."}}, "run_times": {"this_property": ["The learned potential PET-OMat, first guess at the structure, which DFT may not use (28 atoms): 15 s on 4 vCPUs (AMD EPYC).", "The learned potential PET-OMat, screening and relaxations of candidate slabs, 5 runs: from 89 s (at most 96 atoms, 1 face) to 8.1 min (at most 200 atoms, 7 faces) on 16 vCPUs, summing to 21 min.", "r²SCAN+U single point, 21 runs (spin-polarised): from 9 s (28 atoms, 3×3×3 k-mesh) to 13 min (84 atoms, 56 k-points, cell with vacuum) on 16 vCPUs, summing to 1.7 h.", "r²SCAN+U single point (168 atoms, 32 k-points, spin-polarised, cell with vacuum): 26 min on 32 vCPUs (Intel Xeon).", "r²SCAN+U relaxation in a fixed cell, 9 runs (spin-polarised): from 37 s (28 atoms, 45 k-points, 7 steps) to 54 min (168 atoms, 8 k-points, cell with vacuum, 7 steps) on 16 vCPUs, summing to 74 min.", "r²SCAN+U single point with band energies, 3 runs (spin-polarised): from 11 s (28 atoms, 3×3×3 k-mesh, bands at 1 k-point) to 9.0 min (168 atoms, 8 k-points, bands at 17 k-points, cell with vacuum) on 16 vCPUs, summing to 12 min.", "HSE06 single point with band energies (28 atoms, 3×3×3 k-mesh, bands at 2 k-points, spin-polarised): 61 s on 16 vCPUs (AMD EPYC).", "HSE06 single point (112 atoms, 3 k-points, spin-polarised, cell with vacuum): 4.4 h on 32 vCPUs (Intel Xeon).", "HSE06 single point (56 atoms, 4 k-points, spin-polarised, cell with vacuum): 49 min on 16 vCPUs (Intel Xeon).", "r²SCAN+U single point (84 atoms, 56 k-points, spin-polarised, cell with vacuum): 34 min on 32 vCPUs (Intel Xeon).", "Together these used 241 vCPU-hours.", "These runs were for 5 cuts of its faces together."]}}